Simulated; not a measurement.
{"formula": "Ca3MgS4", "space_group": "P4/mmm", "property": "band gap under pressure", "method": {"name": "r²SCAN, from cells of slightly less and more volume with the shape and atoms relaxed, at 0 K", "program": "dft", "known_error": "In our tests of r²SCAN on nine mostly stiff crystals without moments, the gap's dE/d ln V was on average 1.0 eV from the measured one and its dE/dP 7 meV per GPa, though a soft crystal's error per GPa can be many times that."}, "notes": ["The remaining notes are on the crystal's structure and ground state.", "The gap in r²SCAN is typically 20 to 30% too narrow, by our tests."], "values": {"gap_slope_with_pressure_meV_per_GPa": -39.1, "gap_slope_with_log_volume_eV": 2.51, "least_direct_gap_slope_with_log_volume_eV": 2.51, "hydrostatic_bulk_modulus_GPa": 64.1}, "structure": {"cell": {"a": 3.965, "c": 11.123}, "sites": [["Ca", "1a", 0, 0, 0], ["Ca", "2h", 0.5, 0.5, 0.2559], ["Mg", "1b", 0, 0, 0.5], ["S", "1c", 0.5, 0.5, 0], ["S", "1d", 0.5, 0.5, 0.5], ["S", "2g", 0, 0, 0.2608]], "relaxed_in": "r²SCAN", "starting_structure": "a calculated one from the Alexandria database"}, "ground_state": {"method": "r²SCAN", "program": "dft", "energy_above_hull_meV_per_atom": 42, "band_gap_eV": 2.8, "magnetic_order": "none"}, "notes_on_the_results": {"notes": ["With 2% less and more volume (steps of 0.02 in ln V), and the shape and atoms relaxed, the pressure changes by +1.34 and −1.23 GPa, which is a bulk modulus of 64.1 GPa. Each 1% of volume changes a by 0.34% and c by 0.32%.", "The r²SCAN gap changes by −52 meV when squeezed and by +49 meV when stretched, so dE/d ln V is 2.51 eV and dE/dP is −39.1 meV per GPa.", "The gap stays direct, so the least direct gap has nearly the same slope."]}, "run_times": {"this_property": ["r²SCAN relaxation in a fixed cell, 5 runs (8 atoms, 256 k-points): from 9 s (1 step) to 15 s (3 steps) on 4 vCPUs (AMD EPYC), summing to 58 s.", "r²SCAN single point with band energies, 3 runs (8 atoms, 50 k-points): from 6 s (bands at 24 k-points) to 8 s (bands at 30 k-points) on 4 vCPUs (AMD EPYC), summing to 20 s.", "Together these used 5.2 vCPU-minutes."]}}